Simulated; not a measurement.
{"formula": "SrAl2As2", "space_group": "P2/m", "property": "relaxed structure and formation energy", "method": {"name": "r²SCAN", "program": "dft", "known_error": "On compounds other than oxides and halides in our tests, it missed measured formation enthalpies by 0.06 eV per atom and volumes by 1.6% on average. Its competing phases and elements may have used any of our builds. Put on one zero, their energies agreed within 0.13 meV per atom in nine of ten, but about one magnetic run in fifty ended in another state."}, "notes": ["A learned potential took the relaxation's first steps, and DFT finished it. No distortion of lower symmetry was looked for, except any that an order of spins or orbitals brings, so the crystal may be unstable against one.", "The hull is built from a list of measured and predicted phases of these elements, in the same method. Most of those were relaxed by a learned potential and then loosely by DFT, which in a few left the potential's cell as it was.", "A label such as Sr1 counts that element's sites, in the structure's order.", "The formation energy is relative to fcc Sr (ferromagnetic in r²SCAN, unlike the real metal; the moments lower that metal by about 8 meV per Sr atom), fcc Al and black As (not its usual form)."], "values": {"formation_energy_eV_per_atom": -0.827, "energy_above_hull_meV_per_atom": 41, "cohesive_energy_eV_per_atom": 3.77, "band_gap_eV": 0.78, "gap_is_direct": false, "least_direct_gap_eV": 1.03, "density_g_per_cm3": 3.92, "volume_Å3_per_atom": 24.7, "magnetic_order": "none", "dimensions_of_bonding": 3, "is_polar": false, "nearest_neighbours_Å": {"Al–As": 2.51, "Sr–As": 3.06}, "neighbours": {"Sr1 and Sr2": "6 As at 3.06 to 3.15 Å [SrAs₆ octahedron, angles 80 to 100°]", "Sr3": "6 As (2 at 3.17, 2 at 3.18 and 2 at 3.26 Å) [SrAs₆ octahedron, angles 74 to 102°]", "Al1, Al2, Al3 and Al4": "3 As at 2.51 to 2.55 Å and 1 Al at 2.51 to 2.61 Å [AlAs₃, with angles of 100 to 111°]", "As1 and As4": "3 Al at 2.54 to 2.55 Å and 3 Sr at 3.15 to 3.26 Å", "As2 and As3": "3 Al at 2.51 to 2.53 Å and 3 Sr at 3.06 to 3.26 Å"}, "shortest_distances_of_other_pairs_Å": {"Sr–Al": 3.67}, "lowest_mixture_of_other_formulas": [{"formula": "Sr3Al2As4", "space_group": "C2/c", "share_of_atoms": 0.6, "formation_energy_eV_per_atom": -1.169, "structure_is_from": "the Materials Project"}, {"formula": "AlAs", "space_group": "F-43m", "share_of_atoms": 0.267, "formation_energy_eV_per_atom": -0.626, "structure_is_from": "the Materials Project"}, {"formula": "Al", "share_of_atoms": 0.133}], "energy_above_that_mixture_meV_per_atom": 41}, "structure": {"cell": {"a": 9.741, "b": 4.044, "c": 12.623, "beta": 96.69}, "sites": [["Sr", "1a", 0, 0, 0], ["Sr", "1g", 0.5, 0, 0.5], ["Sr", "2n", 0.1953, 0.5, 0.2789], ["Al", "2m", 0.1128, 0, 0.5671], ["Al", "2m", 0.3961, 0, 0.0559], ["Al", "2n", 0.1991, 0.5, 0.8272], ["Al", "2n", 0.4028, 0.5, 0.7218], ["As", "2m", 0.0564, 0, 0.7595], ["As", "2m", 0.4416, 0, 0.2563], ["As", "2n", 0.2404, 0.5, 0.0269], ["As", "2n", 0.2629, 0.5, 0.538]], "relaxed_in": "r²SCAN", "before_relaxation": {"source": "a guess, made by putting other elements into another crystal's structure, and relaxing or resizing it with learned potentials", "space_group": "P2/m", "cell": {"a": 9.711, "b": 4.053, "c": 12.611, "beta": 96.25}, "sites": [["Sr", "1a", 0, 0, 0], ["Sr", "1g", 0.5, 0, 0.5], ["Sr", "2n", 0.1919, 0.5, 0.2823], ["Al", "2m", 0.1129, 0, 0.5673], ["Al", "2m", 0.395, 0, 0.0558], ["Al", "2n", 0.2006, 0.5, 0.8277], ["Al", "2n", 0.4054, 0.5, 0.7233], ["As", "2m", 0.0578, 0, 0.7599], ["As", "2m", 0.4386, 0, 0.2562], ["As", "2n", 0.24, 0.5, 0.0278], ["As", "2n", 0.2642, 0.5, 0.5402]]}}, "notes_on_the_results": {"notes": ["Through their 6 As, Sr1 and Sr2 each share edges with 6 Sr and 6 Al, and corners with 6 Al. Through its 6 As, Sr3 shares edges with 6 Sr and 4 Al, and corners with 10 Al. Through its 3 As, Al1 shares an edge with 1 Sr, and corners with 7 Sr and 6 Al (Al–As–Al 97 to 105°). Through their 3 As, Al2 to Al4 each share edges with 3 Sr, and corners with 3 Sr and 6 Al (Al–As–Al 97 to 107°).", "Another structure of this formula, one built by analogy with a form of SrIn₂As₂, in space group P6_3/mmc, lies 7 meV per atom above the crystal.", "The relaxed crystal is itself among the listed phases, one built by analogy with a form of SrGa₂As₂.", "No moments survive from a start with parallel spins.", "The band gap is indirect, from the zone-boundary point k = (0.5, 0, −0.5) to Γ. The least direct gap lies at the zone-boundary point k = (0.5, 0, −0.5). Here k is in the reciprocal axes of the conventional cell.", "At its size, the gap in r²SCAN is typically 20 to 40% too narrow, by our tests, and can be under half the real one."]}, "run_times": {"relaxation_and_ground_state": ["The learned potential PET-MAD, first guess at the structure, which DFT may not use (20 atoms): 14 s on 4 vCPUs (Intel Xeon).", "r²SCAN single point (20 atoms, 24 k-points, spin-polarised): 29 s on 4 vCPUs (AMD EPYC).", "r²SCAN single point (20 atoms, 84 k-points): 11 s on 16 vCPUs (AMD EPYC).", "r²SCAN relaxation (20 atoms, 24 k-points, 5 steps): 12 s on 16 vCPUs (AMD EPYC).", "r²SCAN single point with band energies, 2 runs (20 atoms, 48 k-points): 17 s (bands at 30 k-points) and 31 s (bands at 109 k-points) on 16 vCPUs (AMD EPYC).", "Together these used 22 vCPU-minutes."]}}